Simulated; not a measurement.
{"formula": "Rb4NaCe3S8", "space_group": "R-3m", "property": "orbital make-up of the electronic states", "method": {"name": "r²SCAN+rVV10, with Löwdin's projections of the states", "program": "our DFT code", "known_error": "In our tests on 61 crystals, our DFT code and VASP agreed within 0.05 eV on a centre and 1 point on a share nine times in ten, but another choice of orbitals often changes a share by 10 to 60% of itself, and typically moves a centre by 0.1 eV, or by 0.3 for an early metal's d and 0.7 for a metal's p."}, "notes": ["Our DFT code projects the states on free atoms' orbitals, made orthogonal by Löwdin's method, and our own script averages over energy, so counts and shares are approximate.", "A shell's centre is the mean energy of the middle 80% of its filled states, over all its element's atoms, and its marks are the means around their 10% and 90% points. Its count includes its share of the bonds, so a formally empty shell has one too.", "Energies are from the Fermi level, and states are counted down to −12 eV, or −17 for Rb 4p, Ce 5d and S 3p. A shell may have gaps between its marks, so its centre is a mean and needn't be a level. Weight in a distant band can pull a mark far out, and the centre too.", "Densities of states are of both spins, and are converged to about 5%, except beside narrow peaks and in dips. Those at the Fermi level are averaged over about 0.1 eV, so beside a steep edge they take in its tail.", "The empty d shell of Rb isn't projected on, though those of Ca, Sr and Ba are. So the other atoms' figures take in part of that weight, and can read up to about a fifth higher than they would beside one of those three.", "Most metals' empty p shells aren't projected on, so their neighbours' counts and shares take in part of that weight.", "The d shell of Ce is wide enough to take in part of the neighbours' states, so its weight in the filled states and at the Fermi level can be too high.", "These states are calculated without spin–orbit coupling, which would split Ce 4f and Rb 4p.", "The remaining notes are on the crystal's structure and ground state.", "r²SCAN leaves the 4f electron of trivalent Ce at the Fermi level, which can make an insulator a metal. A partly filled 4f shell has several states in r²SCAN, and a calculation can end in one that is up to 0.1 eV per atom above the lowest.", "r²SCAN+rVV10 can give a metal moments that are too large, or that the real one lacks, and can choose the wrong order."], "caution": "The crystal's structure or ground state is in some doubt; see the notes after the results.", "values": {"filled_shells": {"Rb 4p": {"electrons_per_atom": 6.0, "centre_eV": -11.1, "lower_mark_eV": -11.8, "upper_mark_eV": -10.5}, "Ce 5d": {"electrons_per_atom": 2.0, "centre_eV": null, "lower_mark_eV": null, "upper_mark_eV": -2.0}, "Ce 4f": {"electrons_per_atom": 1.0, "centre_eV": -1.14, "lower_mark_eV": -2.3, "upper_mark_eV": 0.0}, "S 3p": {"electrons_per_atom": 4.8, "centre_eV": -2.2, "lower_mark_eV": -3.2, "upper_mark_eV": -1.3}}, "states_at_the_fermi_level_per_eV_per_atom": 0.92, "mean_states_per_eV_per_atom_in_ranges_from_the_fermi_level": {"−1.5 to 0 eV": 0.35, "−0.3 to 0 eV": 0.21, "0 to 0.3 eV": 0.42, "0 to 1.5 eV": 1.71}, "shares_at_the_fermi_level_percent": {"Ce 4f": 99}, "states_at_the_fermi_level_per_eV_per_atom_of_its_element": {"Ce 5d": 0.007, "Ce 4f": 4.86, "S 3p": 0.004}}, "structure": {"cell": {"a": 8.333, "c": 22.636}, "sites": [["Rb", "3a", 0, 0, 0], ["Rb", "9e", 0.5, 0, 0], ["Na", "3b", 0, 0, 0.5], ["Ce", "9d", 0.5, 0, 0.5], ["S", "6c", 0, 0, 0.2327], ["S", "18h", 0.1579, 0.8421, 0.1023]], "relaxed_in": "r²SCAN+rVV10", "starting_structure": "a calculated one from the Alexandria database"}, "ground_state": {"method": "r²SCAN+rVV10", "program": "our DFT code", "energy_above_hull_meV_per_atom": 14, "magnetic_order": "ferromagnetic", "kind_of_order_is_decided_in_this_method": false}, "notes_on_the_results": {"notes": ["Part of Ce 5d lies far down, among the s bands, which pull its lower mark down to −12.0 eV, and can pull its centre too, which comes out at −3.81 eV, so neither is given as a value.", "Within 1.5 eV of the Fermi level the density of states, per eV and atom and averaged over about 0.1 eV, is highest (5.00) at +0.90 eV. It stays above half of that from +0.73 to +1.18 eV. Unaveraged, it is under 0.002, as in a gap or a very light band, from about −0.97 to −0.07 eV.", "The remaining notes are on the crystal's structure and ground state.", "The magnetic order is undecided, since the lowest states are too close to rank with confidence.", "The ground state's Fermi level lies less than 0.1 eV above a gap of about 1.0 eV, with 1 electron between them for every 16 atoms, and less than 0.1 eV below a gap of about 0.4 eV, with 2 holes between them for every 16 atoms."]}, "run_times": {"this_property": ["Our DFT code, r²SCAN+rVV10 single point with density of states (16 atoms, 5×5×5 k-mesh, 10×10×10 k-mesh for the density of states, spin-polarised): 4.1 min on 16 vCPUs (Intel Xeon)."]}}